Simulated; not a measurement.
{"formula": "Ti5S4", "space_group": "I4/m", "property": "optical response and colour of a metal", "method": {"name": "r²SCAN", "program": "dft", "known_error": "In our tests on 21 metals, its reflectance near 633 nm missed the measured one by 4 percentage points in the median, but by 19 to 28 in copper, TiN and AuAl₂, and in an earlier test by 38 in VN."}, "notes": ["The spectrum is that of independent particles, without local fields or spin–orbit coupling. The free electrons' damping isn't calculated, but taken as 0.1 eV. The transitions between bands are smeared by 0.1 eV, and their lifetimes, which would smooth peaks and dips, are left out.", "A reflectance is a flat surface's at normal incidence, and the colour is that of its mirror reflection in daylight. They and ε are means over polarisations. The film is free-standing and has that mean ε, and the sunlight is AM1.5G. The sphere is far smaller than the wavelength, and a value for a range is a mean over photon energy.", "The lowest plasmon is taken as the first energy at which ε₁ rises through zero with an ε₂ under 2, or under 5 if that zero is sharp. The strongest peak of energy loss can lie far higher. Over 8 eV ε₁ often grazes zero, so the plasmon can be many eV wide, and another zero could have counted. Its energy hasn't been tested against measurement."], "structure": {"cell": {"a": 9.378, "c": 3.366}, "sites": [["Ti", "2a", 0, 0, 0], ["Ti", "8h", 0.301, 0.3739, 0], ["S", "8h", 0.063, 0.2624, 0]], "relaxed_in": "r²SCAN", "starting_structure": "a calculated one from the Open Quantum Materials Database"}, "values": {"unscreened_plasma_energy_of_free_electrons_eV": 2.35, "least_unscreened_plasma_energy_over_polarisations_eV": 2.24, "polarisation_of_plasmon_and_onset": "none, as they are those of the mean ε", "lowest_plasmon_eV": 21.24, "interband_onset_eV": null, "reflectance_percent": {"450 nm": 46, "550 nm": 50, "633 nm": 49, "650 nm": 49}, "permittivity_at_633_nm": {"ε1": -0.86, "ε2": 16}, "interband_ε2": {"0.5 eV": 59, "0.75 eV": 43, "1 eV": 33, "1.25 eV": 29, "1.5 eV": 18, "2 eV": 15, "3 eV": 7.7, "5 eV": 4.9}, "plasmonic_quality_−ε1/ε2_at_633_nm": 0.05, "colour_CIELAB": {"L*": 76, "a*": -3, "b*": 4, "C*": 5}, "sunlight_absorbed_by_an_opaque_piece_percent": 45, "daylight_through_a_10_nm_film_percent": 32, "width_of_hyperbolic_range_eV": 0.0, "absorption_of_a_small_sphere_in_water_um2_per_um3": {"400 to 700 nm": 23, "700 to 1350 nm": 7.0}, "mean_interband_ε2_from_800_to_2500_nm": 35}, "ground_state": {"method": "r²SCAN", "program": "dft", "energy_above_hull_meV_per_atom": 84, "magnetic_order": "none"}, "notes_on_the_results": {"notes": ["The free electrons' plasma energy is 2.35 eV (2.4 across c and 2.2 along c). The mean ε₁ first rises through zero at 0.97 eV, but with an ε₂ of 33 that is too damped to count as a plasmon. The lowest zero that is sharp, or has little loss, is the plasmon at 21.24 eV.", "Up to 8 eV, the mean ε₂ of the transitions between bands has a local peak of 7.2 at 7.6 eV. It is already over 1 at 0.3 eV, the lowest energy that is looked at, so no onset is given. A clear window, in which it stays under 1 just above the plasmon, is looked for only where the plasmon lies under 5 eV.", "At 633 nm, by axis, ε is 1.1 + 12i across c and −4.7 + 23i along c. Depending on the polarisation, it reflects 44% across c and 60% along c, a contrast of 16 points.", "Between 0.5 and 5 eV, a small sphere of it in water absorbs with its most prominent peak at 4.88 eV, where its cross-section for each volume is 54 μm² per μm³ and ε is 0.20 + 6.3i for the polarisation that absorbs most. The sphere's plasmon needs ε₁ near −3.5 and a small ε₂.", "From 2.47 eV to 3.20 eV, ε₁ is negative for one polarisation and positive for another, and that is the widest of several such stretches. But to count as hyperbolic it has to be larger in size than ε₂ in both, and no such range is 0.05 eV wide. Within that stretch it comes nearest at 2.60 eV, where ε is 0.57 + 10i across c and −5.5 + 8.0i along c."]}, "run_times": {"this_property": ["r²SCAN single point with independent-particle optics (9 atoms, 648 k-points, 70 empty bands): 17 min on 4 vCPUs (AMD EPYC)."]}}